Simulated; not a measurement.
{"formula": "Sr2WO5", "space_group": "C2/c", "property": "surface energy and band edges", "of": {"face": "(0 0 1)", "termination": "half a plane of O, with Sr at 0.62 Å beneath it as cut"}, "method": {"name": "r²SCAN on a slab, with HSE06 for the band edges that are marked so", "program": "dft", "known_error": "In our tests on ten faces, ionisation energies were on average 0.4 eV off in HSE06 and 0.8 in r²SCAN, and up to 1.1 and 1.7 too low (MgO), and seven faces' affinities 0.3 and 0.4 eV off on average, and up to 0.9 and 1.2; the surface energy is untested."}, "notes": ["The cut leaves half of one plane on each side, and a face that ends in a whole plane can have very different values.", "The cut breaks 15.5 Sr–O (2.44 to 2.94 Å) and 3.1 W–O (1.97 Å) bonds per nm², for the two new faces together.", "The slab is bare and stoichiometric. A learned potential (PET-OMat) chose its cut and starting positions, from which r²SCAN relaxed it, with its middle held. A reconstruction may have been missed.", "The values leave out spin–orbit coupling.", "The remaining notes are on the crystal's structure and ground state.", "The gap in r²SCAN is typically 20 to 30% too narrow, by our tests."], "caution": "Some of these results are doubtful; see the notes after them.", "values": {"surface_energy_J_per_m2": 0.71, "ionisation_energy_eV": 4.68, "electron_affinity_eV": 1.82, "ionisation_energy_hse06_eV": 5.43, "electron_affinity_hse06_eV": 1.57, "gap_at_face_eV": 2.86, "tensile_surface_stress_averaged_over_directions_N_per_m": 1.8, "outer_atoms_move_out_from_slab_middle_A": {"O": -0.01}}, "structure": {"cell": {"a": 11.365, "b": 5.675, "c": 7.717, "beta": 109.68}, "sites": [["Sr", "8f", 0.172, 0.474, 0.3356], ["W", "4a", 0, 0, 0], ["O", "4e", 0, 0.0697, 0.25], ["O", "8f", 0.1267, 0.2361, 0.5881], ["O", "8f", 0.129, 0.2256, 0.0394]], "relaxed_in": "r²SCAN", "starting_structure": "a calculated one from the Alexandria database", "slab": {"atoms": 96, "thickness_A": 21.8, "surface_cell": {"a": 5.68, "b": 11.36, "gamma": 90.0}}}, "ground_state": {"method": "r²SCAN", "program": "dft", "energy_above_hull_meV_per_atom": 64, "magnetic_order": "none"}, "notes_on_the_results": {"notes": ["Relaxing moves O atoms by up to 1.8 Å, so the values are of a face that has rearranged, and may no longer end as it was cut.", "The surface energy isn't converged with thickness: a thinner slab gives 0.8 J/m².", "The remaining notes are on the crystal's structure and ground state.", "The crystal lies 64 meV per atom above another structure of this formula, one from our own calculations in space group C2/m.", "Another structure of this formula, one from the Materials Project in space group Pnma, lies 51 meV per atom below the crystal."]}, "run_times": {"this_property": ["The learned potential PET-OMat, first guess at the structure, which DFT may not use (16 atoms): 14 s on 4 vCPUs (AMD EPYC).", "The learned potential PET-OMat, screening and relaxations of candidate slabs, 3 runs (at most 128 atoms): from 77 s (1 face) to 17 min (15 faces) on 16 vCPUs (AMD EPYC), summing to 23 min.", "r²SCAN relaxation in a fixed cell, 6 runs (cell with vacuum): from 11 s (32 atoms, 9 k-points, 8 steps) to 1.8 min (96 atoms, 6 k-points, 9 steps) on 16 vCPUs, summing to 5.3 min.", "r²SCAN single point, 7 runs (cell with vacuum): from 18 s (64 atoms, 4 k-points) to 63 s (96 atoms, 8 k-points) on 16 vCPUs, summing to 4.0 min.", "r²SCAN single point, 5 runs: from 20 s (16 atoms, 60 k-points) to 43 s (32 atoms, 12 k-points, cell with vacuum) on 4 vCPUs (Intel Xeon), summing to 2.4 min.", "r²SCAN single point with band energies, 3 runs (cell with vacuum): from 20 s (48 atoms, 12 k-points, bands at 22 k-points) to 2.2 min (96 atoms, 8 k-points, bands at 17 k-points) on 16 vCPUs, summing to 3.8 min.", "r²SCAN single point with band energies, 2 runs (16 atoms, bands at 1 k-point): 10 s (30 k-points) and 12 s (45 k-points) on 4 vCPUs (Intel Xeon).", "HSE06 single point with band energies (16 atoms, 45 k-points, bands at 2 k-points): 26 s on 16 vCPUs (Intel Xeon).", "HSE06 single point, 3 runs (cell with vacuum): from 68 s (32 atoms, 6 k-points) to 1.7 min (64 atoms, 6 k-points) on 16 vCPUs, summing to 4.2 min.", "Together these used 11 vCPU-hours.", "These runs were for 3 cuts of its faces together."]}}